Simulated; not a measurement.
{"formula": "Sc8CoZn2", "space_group": "C2/m", "property": "altermagnetism and spin splitting", "method": {"name": "r²SCAN", "program": "dft", "known_error": "Its classing of a given order agreed with a second analysis for all 137 antiferromagnets in our tests, so it is as sure as the calculated order and structure."}, "notes": ["The remaining notes are on the crystal's structure and ground state.", "r²SCAN puts the magnetic metals Cr, Fe and Co too low in energy beside many of their compounds, so one that has been made can seem unstable, most of all where that element is among its competing phases.", "r²SCAN can give a metal moments that are too large, or that the real one lacks, and can choose the wrong order."], "caution": "The crystal's structure or ground state is in some doubt; see the notes after the results.", "structure": {"cell": {"a": 16.074, "b": 4.8, "c": 6.265, "beta": 109.49}, "sites": [["Sc", "4i", 0.0909, 0, 0.4386], ["Sc", "4i", 0.1598, 0, 0.9661], ["Sc", "4i", 0.303, 0, 0.6991], ["Sc", "4i", 0.4767, 0, 0.2116], ["Co", "2a", 0, 0, 0], ["Zn", "4i", 0.3195, 0, 0.29]], "relaxed_in": "r²SCAN", "starting_structure": "a calculated one from the Alexandria database"}, "values": {"is_altermagnet": false, "largest_spin_moment_within_a_sphere_μB": 1.33}, "ground_state": {"method": "r²SCAN", "program": "dft", "energy_above_hull_meV_per_atom": 28, "magnetic_order": "antiferromagnetic", "kind_of_order_is_decided_in_this_method": false}, "notes_on_the_results": {"notes": ["In the calculated order, spins are parallel out to 7.89 Å, and opposed in all of the Co–Co pairs at 8.39 Å and in all at 8.72 Å. The real crystal's pattern can be another.", "It isn't an altermagnet, since a translation takes one spin's atoms to the other's, which makes the two spins' bands the same at every k-point. None of the orders that were searched is one.", "The remaining notes are on the crystal's structure and ground state.", "The magnetic order is undecided, since the lowest states are too close to rank with confidence."]}}